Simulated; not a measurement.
{"formula": "Rh2Te2IBr", "space_group": "Cm", "property": "electric field gradients and quadrupole couplings", "method": {"name": "r²SCAN+rVV10", "program": "dft", "known_error": "In our tests on 74 crystals, 83 quadrupole couplings of various elements lay typically 10% from the measured ones, and within 25% four times in five, though small ones can be far off."}, "notes": ["The gradients are for atoms at rest. Vzz is the tensor's principal value of largest size. A coupling is the size of eQVzz/h, for the isotope's tabulated quadrupole moment Q (Stone, IAEA, INDC(NDS)-0833, 2021). A site's number counts its element's sites in the structure's order.", "Spin–orbit coupling is left out, which can move the gradients at and beside Te and I. In our tests it moved some heavy elements' by next to nothing, and Bi's in Bi₂Se₃ by over half.", "The remaining notes are on the crystal's structure and ground state.", "With spin–orbit coupling a gap in r²SCAN+rVV10 is usually too narrow, so it needn't be nearer the real one than the gap without."], "caution": "Some of these results are doubtful; see the notes after them.", "structure": {"cell": {"a": 14.212, "b": 3.803, "c": 6.88, "beta": 121.04}, "sites": [["Rh", "2a", 0, 0, 0], ["Rh", "2a", 0.5003, 0, 0.4924], ["Te", "2a", 0.1064, 0, 0.4357], ["Te", "2a", 0.3904, 0, 0.051], ["I", "2a", 0.6288, 0, 0.9579], ["Br", "2a", 0.8819, 0, 0.5456]], "relaxed_in": "r²SCAN+rVV10", "starting_structure": "a calculated one from the Open Quantum Materials Database"}, "values": {"sites": {"Rh1": {"Vzz_1e21_V_per_m2": -1.05, "asymmetry": 0.91}, "Rh2": {"Vzz_1e21_V_per_m2": -4.2, "asymmetry": 0.49}, "Te1": {"Vzz_1e21_V_per_m2": -16.0, "asymmetry": 0.66}, "Te2": {"Vzz_1e21_V_per_m2": -11.3, "asymmetry": 0.81}, "I": {"Vzz_1e21_V_per_m2": 15.8, "asymmetry": 0.24, "isotope": "127I", "quadrupole_coupling_size_MHz": 262, "highest_NQR_line_MHz": 77.7}, "Br": {"Vzz_1e21_V_per_m2": 8.86, "asymmetry": 0.31, "Vzz_axis": "at 50° to its shortest bond (to Rh)", "isotope": "79Br", "quadrupole_coupling_size_MHz": 66.2, "highest_NQR_line_MHz": 33.6}}}, "ground_state": {"method": "r²SCAN+rVV10", "program": "dft", "energy_above_hull_meV_per_atom": 9, "magnetic_order": "none"}, "notes_on_the_results": {"notes": ["By Löwdin's projections, Br's p orbital along the axis of Vzz holds 1.74 electrons, and the two across it 1.81 each on average. These counts move charge from anions to cations, so they compare only between sites with like neighbours, and to about 0.03 electron. In our tests an imbalance of under 0.2 electron followed the gradient poorly.", "Where the asymmetry is near 1, Vzz's sign and axis say little.", "The remaining notes are on the crystal's structure and ground state.", "In our tests on compounds of Rh, Ir, Pd, Pt or Au with oxygen or a halogen, so narrow a gap in r²SCAN+rVV10 was typically 45 to 65% narrower than HSE06's, which may itself be too wide."]}, "run_times": {"this_property": ["r²SCAN+rVV10 single point with electric field gradients (6 atoms, 240 k-points): 48 s on 4 vCPUs (Intel Xeon).", "r²SCAN+rVV10 single point (6 atoms, 240 k-points): 53 s on 4 vCPUs (Intel Xeon).", "Together these used 6.7 vCPU-minutes."]}}